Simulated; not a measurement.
{"formula": "KAlPo2", "space_group": "I4/mcm", "property": "spin–orbit splittings at the band edges", "method": {"name": "r²SCAN with spin–orbit coupling", "program": "dft", "known_error": "In our tests on 11 semiconductors with no atom heavier than tellurium, r²SCAN's split-off energies were typically 5% under the measured ones (in Carrier and Wei, arXiv:cond-mat/0403409), while its gaps are usually too narrow, and its spin splittings have had only one test against measurement (Sakano et al., arXiv:1205.3005)."}, "notes": ["The bands, and so the gap, were made self-consistent with spin–orbit coupling, with no atom moved.", "The crystal has an inversion, which with time reversal keeps every level twofold, so no band's spins are split.", "Coordinates of k are in the reciprocal axes of the conventional cell.", "The remaining notes are on the crystal's structure and ground state.", "Nearly all the compounds of Po from which the hull is built are copies of like elements' compounds, so a missing competing phase is likelier than usual.", "Without spin–orbit coupling, the gap in r²SCAN+rVV10 of a compound of Pb, Bi or Po can be far wider than the real one, as it is in PbTe and Bi₂Te₃.", "With spin–orbit coupling a gap in r²SCAN+rVV10 is usually too narrow, so it needn't be nearer the real one than the gap without."], "values": {"r²SCAN_gap_without_the_coupling_eV": 1.65, "r²SCAN_gap_with_the_coupling_eV": 1.1, "valence_top_at": "Γ", "conduction_bottom_at": "zone-boundary point k = (1, 0, 0)", "valence_spin_splitting_meV": 0, "valence_spin_splitting_coefficient_α_eV_Å": 0, "conduction_spin_splitting_meV": 0, "conduction_spin_splitting_coefficient_α_eV_Å": 0}, "structure": {"cell": {"a": 8.757, "c": 7.111}, "sites": [["K", "4a", 0, 0, 0.25], ["Al", "4b", 0, 0.5, 0.25], ["Po", "8h", 0.1693, 0.6693, 0]], "relaxed_in": "r²SCAN+rVV10", "starting_structure": "a guess, made by putting other elements into another crystal's structure, with its cell estimated from like compounds, by learned potentials and a fit to DFT's volumes"}, "ground_state": {"method": "r²SCAN+rVV10", "program": "dft", "energy_above_hull_meV_per_atom": 0, "magnetic_order": "none"}, "notes_on_the_results": {"notes": ["Without the coupling, neither edge is a threefold level that lies clear of the other bands, so no split-off energy is given."]}, "run_times": {"this_property": ["r²SCAN single point, 2 runs (8 atoms): 8 s (32 k-points) and 28 s (192 k-points) on 4 vCPUs (Intel Xeon).", "r²SCAN single point with band energies, 2 runs (8 atoms, 32 k-points): 18 s (bands at 12 k-points) and 30 s (bands at 36 k-points) on 4 vCPUs (Intel Xeon).", "r²SCAN+SOC single point with band energies (8 atoms, 32 k-points, with a search for the band edges over many further k-points): 3.1 min on 16 vCPUs (Intel Xeon).", "Together these used 55 vCPU-minutes."]}}